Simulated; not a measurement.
{"formula": "CaLa2RhO6", "space_group": "P2_1/c", "property": "refractive index and optical absorption", "method": {"name": "r²SCAN by independent particles, moved to HSE06's gap, without excitons, local fields, phonons or spin–orbit coupling", "program": "dft", "known_error": "We have no test on magnets, and in our tests on 54 other crystals with direct gaps over 1.2 eV, it missed the refractive index measured below the gap by 3% on average."}, "notes": ["The onsets share the error of HSE06's gap. In our one test on a magnet of a 4d or 5d metal HSE06's gap was about 2 eV wider than the measured one, and in 44 magnetic insulators of 3d metals it missed by 0.7 eV on average.", "Coordinates of k are in the reciprocal axes of the conventional cell.", "The remaining notes are on the crystal's structure and ground state.", "r²SCAN can choose the wrong magnetic order, or give one to a crystal that really has none."], "caution": "Some of these results are doubtful; see the notes after them.", "values": {"refractive_index_at_long_wavelengths": 2.36, "electronic_permittivity": 5.56, "refractive_index_at_589_nm": 1.94, "refractive_index_at_589_nm_by_polarisation": {"at 21° from c": 1.64, "along b": 2.06, "at 55° from a": 2.21}, "birefringence_at_long_wavelengths": 0.125, "birefringence_at_589_nm": 0.573, "abbe_number": null, "onset_of_direct_absorption_at_1_per_μm_eV": 1.75, "onset_above_band_gap_eV": 0.09, "onset_of_direct_absorption_at_10_per_μm_eV": 1.87, "direct_absorption_at_589_nm_per_μm": 32, "efficiency_of_an_ideal_solar_cell_0.5_μm_thick_by_direct_absorption_percent": 17.7}, "structure": {"cell": {"a": 5.667, "b": 5.949, "c": 9.815, "beta": 124.4}, "sites": [["Ca", "2a", 0, 0, 0], ["La", "4e", 0.2678, 0.0577, 0.7502], ["Rh", "2d", 0.5, 0, 0.5], ["O", "4e", 0.1616, 0.0413, 0.2697], ["O", "4e", 0.2683, 0.6859, 0.0514], ["O", "4e", 0.3805, 0.214, 0.0638]], "relaxed_in": "r²SCAN", "starting_structure": "a calculated one from the Alexandria database"}, "ground_state": {"method": "r²SCAN", "program": "dft", "energy_above_hull_meV_per_atom": 2, "magnetic_order": "ferromagnetic"}, "notes_on_the_results": {"notes": ["Every transition is moved up by 1.49 eV, which makes the least direct gap 1.69 eV, as in HSE06. The band gap in HSE06 is 1.66 eV, and without phonons nothing is absorbed between the two.", "The transition across r²SCAN's least direct gap, at the zone-boundary point k = (0.5, 0, 0), is forbidden or nearly so: its Kane energy 2|p|²/m is under 0.01 eV. No transition at that point up to 3.0 eV higher has a mean Kane energy of 1 eV.", "Some polarisation reaches 1 per μm at 1.72 eV, and at 1.84 eV all of them do, a spread of 0.12 eV. The first polarisation lies along b and the last perpendicular to the bc plane, 90° apart.", "Up to 9 eV, the mean ε₂, smoothed, has 5 peaks, of which the lowest in energy and the most prominent are 7.0 at 2.0 eV, 2.0 at 3.8 eV, 5.6 at 6.3 eV and 7.7 at 7.9 eV.", "Light of 589 nm lies above the direct gap, so the index there is the real part of a complex one, which we haven't tested and which can change fast with the wavelength. The mean index doesn't rise from 656 nm to 486, where it is 3.88 and 1.96, so it has no Abbe number.", "Sunlight (AM1.5G) offers 23.6 mA/cm² above the band gap of 1.66 eV, of which a film 500 nm thick on a mirror, with no reflection at its front, absorbs 14.2. With only the radiative loss of a perfect absorber with that gap, a film's efficiency would be 17.7%. That is as uncertain as the absorption near the edge.", "The shift exceeds the gap that it corrects, so the strength of the absorption near the edge is uncertain. Where that absorption is strong, the index is uncertain too, even at long wavelengths. In a magnet one shift for all transitions is crude, and those within an ion's own shell, which colour many such crystals, are missing. r²SCAN misplaces the f levels of La, so the transitions from or to them are unreliable.", "HSE06 can hold up moments and open a false gap in a compound of a 4d or 5d metal that is really a metal, as many ruthenates and molybdates are.", "The remaining notes are on the crystal's structure and ground state.", "Without a U, the gap in r²SCAN of a compound with moments on an open d shell can be several times too narrow.", "The ground state leaves out spin–orbit coupling, which is strong on Rh, and can change or remove the moments, and with them the order and any gap."]}, "run_times": {"this_property": ["HSE06 single point with band energies (20 atoms, 36 k-points, bands at 9 k-points, spin-polarised): 95 s on 16 vCPUs (AMD EPYC).", "r²SCAN single point with independent-particle optics, 2 runs (20 atoms, 192 k-points, spin-polarised): 87 s (1 k-point for the optics, 92 empty bands) and 23 min (128 empty bands) on 16 vCPUs (AMD EPYC).", "Together these used 7.0 vCPU-hours."]}}